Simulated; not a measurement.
{"formula": "Cd3ZnTe4", "space_group": "P-43m", "property": "Raman spectrum", "method": {"name": "harmonic modes at Γ, from force constants by displacements in r²SCAN+rVV10, and Born charges and Raman tensors by perturbation theory in r²SCAN, with Placzek's formula for a powder's areas at 532 nm and 300 K, off resonance", "program": "The DFT code, with our own scripts for the modes, their symmetries and their areas", "known_error": "In our tests on 40 insulators, half of 110 measured Raman lines were met within 1.4%, and nine in ten within 7%; the line of largest area was the one that is measured strongest in 8 of 10 crystals (whose spectra we took from memory), and no efficiency was set against a measured one."}, "notes": ["Strongest means of largest area. Widths aren't calculated, and a narrow line may stand taller.", "The values leave out spin–orbit coupling.", "The remaining notes are on the crystal's structure and ground state.", "The gap in r²SCAN+rVV10 is typically 20 to 30% too narrow, by our tests.", "With spin–orbit coupling a gap in r²SCAN+rVV10 is usually too narrow, so it needn't be nearer the real one than the gap without."], "caution": "Some of these results are doubtful; see the notes after them.", "structure": {"cell": {"a": 6.406}, "sites": [["Cd", "3c", 0, 0.5, 0.5], ["Zn", "1a", 0, 0, 0], ["Te", "4e", 0.2393, 0.2393, 0.2393]], "relaxed_in": "r²SCAN+rVV10", "starting_structure": "an ordered model of a disordered alloy, made by putting other elements into a structure from the Materials Project or the Crystallography Open Database and relaxing it with the learned potential PET-OMat"}, "values": {"lines_allowed_by_symmetry": 6, "strongest_line_cm-1": 133, "strongest_line_percent_of_area": 48, "strongest_line_efficiency_1e-9_per_cm_per_sr": 110, "total_efficiency_1e-9_per_cm_per_sr": 230, "lines": [{"frequency_cm-1": 41, "symmetry": "T2", "area_percent_of_strongest": null, "kinetic_energy_and_motion": "Te 42%, Cd 38%, Zn 20%"}, {"frequency_cm-1": 133, "symmetry": "A1", "area_percent_of_strongest": 100, "kinetic_energy_and_motion": "Te 100%"}, {"frequency_cm-1": 134, "symmetry": "E", "area_percent_of_strongest": "<1", "kinetic_energy_and_motion": "Te 100%"}, {"frequency_cm-1": 138, "symmetry": "T2", "area_percent_of_strongest": 35, "kinetic_energy_and_motion": "Cd 80%; stretches Cd–Te"}, {"frequency_cm-1": 144, "symmetry": "T2", "area_percent_of_strongest": 32, "kinetic_energy_and_motion": "Te 55%, Cd 45%; stretches Cd–Te"}, {"frequency_cm-1": 166, "symmetry": "T2", "area_percent_of_strongest": 44, "kinetic_energy_and_motion": "Zn 67%, Te 33%; stretches Zn–Te"}], "optical_modes_by_where_symmetry_allows_them": {"Raman": "A1 + E", "Raman and infrared": "4T2", "neither Raman nor infrared": "2T1"}, "mean_electronic_permittivity": 7.61}, "ground_state": {"method": "r²SCAN+rVV10", "program": "dft", "energy_above_hull_meV_per_atom": 8, "magnetic_order": "none"}, "notes_on_the_results": {"notes": ["Its lines under 50 cm⁻¹ aren't counted among the strongest, in the shares or in the efficiencies. They lie close to the laser's own line, and their areas go nearly as the inverse square of an unsure frequency. As calculated, and in percent of the strongest line above 50 cm⁻¹, the area is 753 at 41 cm⁻¹.", "With a least direct gap of only 1.29 eV in r²SCAN+rVV10, the Raman strengths are rough, and in our test a gap of 1.2 eV gave ZnO the wrong strongest line. They grow fast as a gap narrows, so any error in the gap shows in them, and a laser of 2.33 eV that is near the real gap, or above it, gives other strengths, by resonance.", "Polar modes are given at their transverse frequencies, with only the Raman area that is scattered within about 15 cm⁻¹ of those. Their longitudinal and oblique waves scatter at other frequencies, up to 182 cm⁻¹, and are left out of the lines, the total and the shares.", "A separate calculation of its harmonic spectrum, by frozen waves, found no imaginary mode at its own wavevectors."]}, "run_times": {"this_property": ["r²SCAN+rVV10 finite-difference Γ-point phonons with their ground state (8 atoms, 5×5×5 k-mesh): 32 s on 16 vCPUs (AMD EPYC).", "r²SCAN DFPT permittivity and Born charges with their ground state (8 atoms, 5×5×5 k-mesh, 7×7×7 k-mesh for the density and further k-points of its own for the field's response): 44 s on 16 vCPUs (AMD EPYC).", "r²SCAN DFPT Raman tensors and χ⁽²⁾ with their ground state (8 atoms, 4×4×4 k-mesh, 8×8×8 k-mesh for the density and further k-points of its own for the field's response): 5.7 min on 16 vCPUs (Intel Xeon).", "Together these used 1.9 vCPU-hours."]}}